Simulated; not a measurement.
{"formula": "HfTi2N", "space_group": "Cmmm", "property": "surface energy and work function", "of": {"face": "(1 1 0)", "terminations": ["Hf, with Ti at 1.37 Å beneath it as cut", "Ti, with N at 0.65 Å beneath it as cut"]}, "method": {"name": "r²SCAN on a slab", "program": "dft", "known_error": "In our r²SCAN tests, work functions were 0.2 eV too low on average and up to 0.7 (37 faces of 16 crystals), and five elements' mean surface energies within 21% of measurement; compounds' are untested."}, "notes": ["The surface stress is rough: in our test on one face of a metal, it went from 0.8 to 1.9 N/m with the mesh and the thickness.", "The cut breaks 40.9 Hf–Ti (3.08 to 3.24 Å), 6.8 Hf–N (2.30 Å) and 6.8 Ti–Ti (2.74 Å) bonds per nm², for the two new faces together.", "The slab's two sides differ, so its energy and stress are their means, and any pair of numbers is in the order of the terminations.", "The slab is bare and stoichiometric. A learned potential (PET-OMat) chose its cut and starting positions, from which r²SCAN relaxed it, with its middle held. A reconstruction may have been missed, and no other thickness was tried.", "The values leave out spin–orbit coupling."], "values": {"mean_surface_energy_J_per_m2": 2.54, "work_function_eV": [3.3, 3.15], "mean_tensile_surface_stress_averaged_over_directions_N_per_m": 1.5, "outer_atoms_move_out_from_slab_middle_A": [{"Hf": -0.19}, {"Ti": -0.1}]}, "structure": {"cell": {"a": 4.6, "b": 8.459, "c": 3.047}, "sites": [["Hf", "2a", 0, 0, 0], ["Ti", "4j", 0, 0.3385, 0.5], ["N", "2b", 0.5, 0, 0]], "relaxed_in": "r²SCAN", "starting_structure": "a calculated one, made by putting other elements into a structure from the Materials Project or the Crystallography Open Database and relaxing it with the learned potential PET-OMat", "slab": {"atoms": 16, "thickness_A": 16.2, "surface_cell": {"a": 3.05, "b": 4.81, "gamma": 90.0}}}, "ground_state": {"method": "r²SCAN", "program": "dft", "energy_above_hull_meV_per_atom": 0, "magnetic_order": "none"}, "notes_on_the_results": {"notes": ["Another cut of this face gives 2.48 J/m²."]}, "run_times": {"this_property": ["The learned potential PET-OMat, first guess at the structure, which DFT may not use (4 atoms): 7 s on 4 vCPUs (Intel Xeon).", "The learned potential PET-OMat, screening and relaxations of candidate slabs, 3 runs (at most 112 atoms): from 26 s (1 face) to 1.8 min (13 faces) on 16 vCPUs, summing to 3.0 min.", "r²SCAN relaxation in a fixed cell (28 atoms, 60 k-points, cell with vacuum, 5 steps): 4 s on one H100 GPU.", "r²SCAN single point, 3 runs: from 22 s (4 atoms, 3,654 k-points) to 2.0 min (28 atoms, 126 k-points, cell with vacuum) on 4 vCPUs, summing to 2.8 min.", "r²SCAN relaxation in a fixed cell, 3 runs (cell with vacuum, 5 steps): from 21 s (16 atoms, 96 k-points) to 40 s (32 atoms, 48 k-points) on 16 vCPUs (AMD EPYC), summing to 97 s.", "r²SCAN single point, 4 runs: from 16 s (8 atoms, 1,836 k-points) to 56 s (32 atoms, 108 k-points, cell with vacuum) on 16 vCPUs (AMD EPYC), summing to 2.2 min.", "r²SCAN single point (4 atoms, 3,456 k-points): 39 s on 4 vCPUs (AMD EPYC).", "Together these used 2.1 vCPU-hours and 4 s of an H100.", "These runs were for 4 cuts of its faces together."]}}